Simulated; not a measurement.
{"material": "amorphous Zr₀.₆Hf₀.₄O₂ on Si", "family": "amorphous insulators on silicon, germanium and other cubic channels", "design": {"channel": "Si", "host": "Zr", "guest": "Hf", "share": 0.4, "nitrogen": 0}, "what": "one cell of amorphous Zr₀.₆Hf₀.₄O₂", "formula": "Hf13Zr20O66", "method": "Quenched from the melt with the learned potential PET-MAD, which also gave the vibrations, and relaxed with its cell in r²SCAN (our DFT code). The gap with vibrations is from one snapshot, so its difference from the gap at rest is noisy. A gap is at Γ. It passes over one filled level for every 20 anions, and up to as many empty ones that are spread over fewer than ten atoms. The optical permittivity is from r²SCAN in VASP.", "check_against_measurements": {"summary": "This method failed its check, against internal photoemission from one group on 12 channels and photoemission from seven groups on silicon. Between channels, a change in the insulator's conduction edge over the channel's valence edge was 0.68 eV off (root mean square), where 0.5 was allowed and predicting no change gives 0.70. A change of insulator was 0.69 eV off for electrons, against 0.64, and 0.87 for holes, against 0.92. Without silica, both were about twice as far off as predicting no change. Against internal photoemission, the conduction edges of insulators other than silica lay 0.5 eV too low on silicon, on average, and 0.5 eV too high on germanium. Barriers for holes were 0.7 eV too high on average, and Al₂O₃'s and HfO₂'s on silicon 0.9 to 2.3 eV too high. Nine of the alloy channels weren't compared, SiGe among them. The channel's gap, which the barrier for electrons subtracts, is unchecked, as are the density, the permittivity and the bonds.", "properties": {}}, "caveats": ["By our own rule, a cell is partly crystallised if its cations' strongest Bragg peak is over half a perfect crystal's. Glassy ones have 0.15 to 0.4 of it, and some lie between.", "The hybrid's gaps of these glasses can miss those of real films by about 2 eV either way. Silica's is 9.9 eV against a measured 8.9 (Afanas'ev and Stesmans, 2000)."], "quench_ps": 13.8, "partly_crystallised": false, "density_g_cm3": 6.91, "optical_permittivity_zz": 4.49, "gap_ev": {"r2scan": 4.264, "hse06": 5.354, "dielectric_dependent_pbe0": 5.862, "dielectric_dependent_pbe0_with_vibrations": 5.554}, "cations": {"Hf": {"anions_around": 6.077, "median_bond_angstrom": 2.095}, "Zr": {"anions_around": 6.9, "median_bond_angstrom": 2.148}}, "largest_force_left_ev_angstrom": 0.017, "structure_from_learned_potential": {"lattice_angstrom": [[10.819, 0.0, 0.0], [0.0, 10.819, 0.0], [0.0, 0.0, 10.819]], "sites_fractional": [["O", 0.1772, 0.4454, 0.7803], ["Hf", 0.0794, 0.2851, 0.1594], ["Zr", 0.7322, 0.9756, 0.9208], ["Hf", 0.4798, 0.3282, 0.572], ["O", 0.0997, 0.9467, 0.7308], ["O", 0.4214, 0.457, 0.8904], ["O", 0.6326, 0.9151, 0.5658], ["Hf", 0.3049, 0.6249, 0.0961], ["Hf", 0.1013, 0.6009, 0.7258], ["Zr", 0.4215, 0.8591, 0.285], ["O", 0.884, 0.8173, 0.5685], ["O", 0.9992, 0.3846, 0.3179], ["Zr", 0.3504, 0.1477, 0.1025], ["Zr", 0.5141, 0.6039, 0.8081], ["O", 0.5327, 0.9806, 0.942], ["O", 0.7384, 0.6622, 0.4989], ["O", 0.2913, 0.0778, 0.9278], ["O", 0.4809, 0.2612, 0.1913], ["Zr", 0.0969, 0.5419, 0.3891], ["O", 0.7502, 0.8869, 0.0978], ["Zr", 0.7101, 0.782, 0.6674], ["Hf", 0.2921, 0.3185, 0.8615], ["O", 0.9321, 0.1423, 0.7608], ["O", 0.2466, 0.2317, 0.2526], ["O", 0.4603, 0.2284, 0.9563], ["O", 0.2375, 0.7064, 0.6643], ["O", 0.8415, 0.0901, 0.5167], ["O", 0.5834, 0.1922, 0.4592], ["O", 0.375, 0.9291, 0.7651], ["Zr", 0.3442, 0.3969, 0.2969], ["O", 0.6186, 0.5683, 0.9741], ["O", 0.0997, 0.9709, 0.489], ["Zr", 0.8869, 0.028, 0.1621], ["O", 0.6377, 0.339, 0.6554], ["O", 0.9187, 0.4101, 0.8013], ["O", 0.1698, 0.8718, 0.962], ["O", 0.311, 0.8199, 0.4603], ["Zr", 0.4732, 0.0907, 0.8034], ["O", 0.7049, 0.3676, 0.9035], ["O", 0.663, 0.7849, 0.8861], ["O", 0.1936, 0.4808, 0.2207], ["O", 0.3982, 0.2467, 0.7205], ["Zr", 0.9405, 0.9863, 0.6338], ["O", 0.3737, 0.9661, 0.1207], ["O", 0.1424, 0.6295, 0.0156], ["O", 0.3252, 0.2934, 0.4602], ["Hf", 0.0149, 0.7625, 0.0091], ["O", 0.5108, 0.7277, 0.666], ["O", 0.8069, 0.9213, 0.7531], ["Hf", 0.3616, 0.8831, 0.9528], ["O", 0.7201, 0.6527, 0.2463], ["O", 0.7866, 0.1126, 0.0362], ["Zr", 0.7684, 0.2675, 0.7547], ["O", 0.4842, 0.7547, 0.1323], ["O", 0.9387, 0.9333, 0.9593], ["O", 0.0653, 0.7266, 0.4336], ["O", 0.7035, 0.5959, 0.7451], ["O", 0.0087, 0.1461, 0.2882], ["O", 0.2829, 0.5383, 0.4295], ["Hf", 0.679, 0.0243, 0.4318], ["O", 0.9494, 0.3874, 0.0762], ["O", 0.3214, 0.0662, 0.562], ["O", 0.3807, 0.6976, 0.9252], ["O", 0.2313, 0.2962, 0.0349], ["O", 0.6563, 0.1145, 0.7887], ["Zr", 0.8095, 0.5358, 0.8832], ["Zr", 0.2491, 0.9117, 0.6206], ["Zr", 0.5506, 0.3884, 0.0221], ["Zr", 0.215, 0.1381, 0.4296], ["O", 0.9512, 0.6141, 0.2853], ["Hf", 0.1415, 0.8615, 0.3288], ["O", 0.8715, 0.3164, 0.5952], ["O", 0.0531, 0.5048, 0.5755], ["Hf", 0.6368, 0.5709, 0.3833], ["O", 0.5193, 0.4216, 0.3932], ["Hf", 0.661, 0.7308, 0.0721], ["O", 0.7659, 0.4082, 0.3693], ["Hf", 0.3822, 0.6571, 0.5395], ["O", 0.4281, 0.4918, 0.1472], ["O", 0.2558, 0.7469, 0.227], ["Zr", 0.0405, 0.3152, 0.6873], ["O", 0.2673, 0.9969, 0.3107], ["O", 0.7692, 0.1608, 0.2932], ["O", 0.1498, 0.2092, 0.7961], ["O", 0.8138, 0.9202, 0.3335], ["O", 0.4425, 0.5037, 0.6383], ["O", 0.496, 0.6891, 0.3899], ["Zr", 0.9018, 0.2495, 0.4241], ["O", 0.0117, 0.8584, 0.1928], ["O", 0.8502, 0.634, 0.0462], ["O", 0.9672, 0.6709, 0.8341], ["Zr", 0.8688, 0.7556, 0.3894], ["Zr", 0.8555, 0.4841, 0.1952], ["Hf", 0.6326, 0.2836, 0.3004], ["O", 0.681, 0.405, 0.1574], ["O", 0.0748, 0.2294, 0.5206], ["O", 0.047, 0.1256, 0.0632], ["O", 0.5523, 0.975, 0.3087], ["Zr", 0.0906, 0.0482, 0.8975]]}, "structure_after_r2scan": {"lattice_angstrom": [[10.869, -0.057, 0.221], [-0.057, 10.863, 0.101], [0.221, 0.101, 10.59]], "sites_fractional": [["O", 0.2056, 0.4223, 0.7825], ["Hf", 0.0736, 0.2824, 0.1604], ["Zr", 0.7144, 0.982, 0.9169], ["Hf", 0.4762, 0.3318, 0.5766], ["O", 0.0848, 0.9505, 0.7327], ["O", 0.4371, 0.4398, 0.8766], ["O", 0.6131, 0.9413, 0.5961], ["Hf", 0.2983, 0.6135, 0.0856], ["Hf", 0.1129, 0.5811, 0.7758], ["Zr", 0.4314, 0.8454, 0.2776], ["O", 0.8816, 0.8478, 0.5636], ["O", 0.006, 0.3867, 0.3277], ["Zr", 0.3472, 0.1389, 0.1234], ["Zr", 0.519, 0.6008, 0.807], ["O", 0.5251, 0.9602, 0.8792], ["O", 0.7415, 0.6876, 0.5009], ["O", 0.2778, 0.0731, 0.9555], ["O", 0.4705, 0.2578, 0.2141], ["Zr", 0.095, 0.5448, 0.4046], ["O", 0.7329, 0.8872, 0.1003], ["Zr", 0.7166, 0.7909, 0.6758], ["Hf", 0.3092, 0.2867, 0.8667], ["O", 0.9321, 0.1627, 0.7665], ["O", 0.2335, 0.2429, 0.2665], ["O", 0.4589, 0.2254, 0.9795], ["O", 0.2309, 0.7021, 0.6703], ["O", 0.814, 0.1148, 0.5391], ["O", 0.5665, 0.1863, 0.4709], ["O", 0.3413, 0.9244, 0.7584], ["Zr", 0.341, 0.4018, 0.299], ["O", 0.6249, 0.5642, 0.97], ["O", 0.1028, 0.9705, 0.4805], ["Zr", 0.8712, 0.0303, 0.158], ["O", 0.6442, 0.3584, 0.6294], ["O", 0.9638, 0.4492, 0.808], ["O", 0.1644, 0.869, 0.964], ["O", 0.3054, 0.8159, 0.4441], ["Zr", 0.4898, 0.0414, 0.7068], ["O", 0.7218, 0.3714, 0.8861], ["O", 0.6802, 0.7821, 0.8841], ["O", 0.1964, 0.4972, 0.2187], ["O", 0.4188, 0.2169, 0.718], ["Zr", 0.9428, 0.0149, 0.6308], ["O", 0.4158, 0.9637, 0.1112], ["O", 0.1488, 0.6194, 0.971], ["O", 0.3178, 0.2958, 0.475], ["Hf", 0.0092, 0.7674, 0.0013], ["O", 0.5151, 0.7306, 0.667], ["O", 0.8092, 0.9394, 0.7547], ["Hf", 0.3595, 0.8894, 0.9476], ["O", 0.7079, 0.6305, 0.2472], ["O", 0.7666, 0.1129, 0.037], ["Zr", 0.76, 0.2669, 0.7339], ["O", 0.4938, 0.7337, 0.14], ["O", 0.9336, 0.9325, 0.9712], ["O", 0.0707, 0.7333, 0.4317], ["O", 0.7131, 0.6024, 0.7364], ["O", 0.9899, 0.15, 0.2883], ["O", 0.2866, 0.5441, 0.4267], ["Hf", 0.6739, 0.0302, 0.4346], ["O", 0.9529, 0.3925, 0.0825], ["O", 0.3296, 0.0443, 0.555], ["O", 0.3896, 0.6995, 0.9238], ["O", 0.227, 0.2884, 0.0402], ["O", 0.6512, 0.1228, 0.7767], ["Zr", 0.8167, 0.5443, 0.8765], ["Zr", 0.2252, 0.8937, 0.6172], ["Zr", 0.5571, 0.379, 0.0173], ["Zr", 0.2195, 0.1369, 0.4375], ["O", 0.9363, 0.6074, 0.3119], ["Hf", 0.1496, 0.8648, 0.3152], ["O", 0.8885, 0.3396, 0.5984], ["O", 0.0808, 0.4998, 0.5879], ["Hf", 0.6423, 0.5708, 0.409], ["O", 0.5161, 0.4254, 0.3926], ["Hf", 0.6664, 0.721, 0.0752], ["O", 0.7616, 0.4073, 0.3749], ["Hf", 0.3778, 0.6577, 0.5433], ["O", 0.4235, 0.4827, 0.1332], ["O", 0.2567, 0.7576, 0.1973], ["Zr", 0.0541, 0.3166, 0.6935], ["O", 0.2644, 0.013, 0.2849], ["O", 0.7568, 0.1628, 0.3019], ["O", 0.1635, 0.1935, 0.7887], ["O", 0.8059, 0.9319, 0.3347], ["O", 0.4464, 0.5096, 0.634], ["O", 0.5035, 0.6891, 0.3978], ["Zr", 0.8966, 0.2562, 0.4273], ["O", 0.0001, 0.8491, 0.207], ["O", 0.8541, 0.6326, 0.0507], ["O", 0.9643, 0.6902, 0.8327], ["Zr", 0.8814, 0.7727, 0.3897], ["Zr", 0.8528, 0.4858, 0.2023], ["Hf", 0.6248, 0.2876, 0.3051], ["O", 0.6883, 0.3883, 0.1506], ["O", 0.0636, 0.2005, 0.5328], ["O", 0.0273, 0.1293, 0.061], ["O", 0.546, 0.9666, 0.3284], ["Zr", 0.0939, 0.0474, 0.9034]]}, "run_times": ["r²SCAN and HSE06 on the channel's crystal in our DFT code (8 atoms): 26 s on 16 vCPUs (Intel Xeon).", "melt, quench and vibrations of the glass with PET-MAD, 6 runs (99 atoms): 1,718 to 1,877 s each on 4 vCPUs (AMD EPYC).", "r²SCAN relaxation of the glass in our DFT code, 6 runs (99 atoms): 141 to 843 s each on 16 vCPUs (AMD EPYC, Intel Xeon).", "levels of the glass in our DFT code, once with HSE06 and twice with dielectric-dependent PBE0, 6 runs (99 atoms): 269 to 452 s each on 16 vCPUs (AMD EPYC).", "melt and quench of the insulator on the channel with PET-MAD, 10 runs (209 atoms): 572 to 1,321 s each on 16 vCPUs (AMD EPYC, Intel Xeon).", "r²SCAN relaxation of the stack in our DFT code, 10 runs (209 atoms): 107 to 210 s each on 16 vCPUs (AMD EPYC, Intel Xeon)."]}